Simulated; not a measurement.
{"material": "amorphous C₅₇H₂₅Si₁₈ at 2.700 g/cm³", "family": "covalent amorphous films", "design": {"base": "C", "second": "H", "second_percent": 25, "third": "Si", "third_percent": 18, "fourth": null, "fourth_percent": 0, "packing": 105}, "nominal_atomic_percent": {"C": 57.0, "H": 25.0, "Si": 18.0}, "method": "One cell of this glass, which learned potentials quenched from the melt and DFT then relaxed. One cell's values scatter about the glass's. Springs hindered gas molecules from forming while it was hot, and where there is Si they also hinder any O from bonding to C or H. The density is an input. So fast a quench leaves far more dangling bonds than a real film has, and the composition may really crystallise or unmix. VASP then calculated the cells in r²SCAN+rVV10 at one k-point, without spin. A learned potential proposes how the ions follow a strain or a field, and directions in which it slides are pinned. That can leave one cell's modulus a fifth too high. The moduli are Voigt's averages, an upper bound. Neighbours are counted within 0.4 Å of the sum of their covalent radii but not across four-membered rings, and their means are over the atoms other than hydrogen. The mean bond length averages each kind of bond's median, and leaves out bonds to hydrogen. The formation energy is from the elements' crystals and molecules, with no correction. The electrons' responses are plain r²SCAN's. The spectrum is of independent electrons on a finer mesh, with the empty bands raised by HSE06's shift. The index is at 633 nm, from ε∞ in a finite field, with that spectrum's dispersion.", "check_against_measurements": {"summary": "Against measurements on deposited films, at their measured densities, this method's mean error, and its root-mean-square error in a change, were: Young's modulus 15% high and 31% (9 cases, and 4 with no value); index 31% high and 76% (10 cases, and 7 with no value); dielectric constant κ 4% low and 23% (13 cases, and 1 with no value). Over amorphous materials of all sorts, they were 1% high and 2% for 50 bond lengths, and 1% high and 13% for 53 coordination numbers. The index did no better than predicting no change. No formation energy or thermal conductivity was compared.", "properties": {"Young's modulus": {"bar": "missed, with an error in a change of 31%, against a bar of 22% and 143% for predicting no change", "least_change_taken_as_resolved": "37%"}, "dielectric constant κ": {"bar": "missed, with an error in a change of 23%, against a bar of 15% and 40% for predicting no change", "least_change_taken_as_resolved": "27%"}, "mean bond length": {"bar": "missed, with an error in a change of 2.7% among films, against a bar of 2% and 22% for predicting no change", "least_change_taken_as_resolved": "4%"}, "mean coordination number": {"bar": "missed, with an error in a change of 13% (15% among films), against a bar of 10% and 69% for predicting no change", "least_change_taken_as_resolved": "17%"}}, "failed": {"refractive index": "an error in a change of 76%, against a bar of 3.5% and 18% for predicting no change"}}, "atoms_in_the_cell": {"C": 67, "H": 30, "Si": 21}, "density_g_per_cm3": 2.7, "youngs_modulus_gpa": 290.718, "mean_coordination": 3.795, "mean_bond_length_angstrom": 1.726, "formation_energy_ev_per_atom": 0.364, "pressure_gpa": 10.854, "bulk_modulus_gpa": 189.097, "shear_modulus_gpa": 116.87, "failures": [], "structure_from_the_learned_potential": {"cubic_cell_side_angstrom": 9.569, "positions_angstrom": {"C": [[5.789, 7.776, 7.472], [3.671, 8.426, 8.647], [6.324, 7.544, 6.137], [2.865, 0.234, 6.77], [6.324, 2.057, 2.63], [2.609, 1.18, 8.818], [8.067, 8.054, 8.25], [7.753, 5.094, 0.786], [7.985, 1.431, 4.516], [2.863, 5.951, 9.23], [2.279, 4.182, 1.436], [3.123, 0.079, 8.115], [1.904, 1.968, 7.861], [3.337, 8.913, 5.709], [5.783, 1.427, 7.702], [4.661, 4.958, 7.191], [3.203, 5.365, 1.065], [4.73, 4.995, 5.713], [0.193, 3.516, 7.943], [2.702, 1.939, 0.456], [2.154, 3.201, 0.281], [8.672, 6.806, 3.242], [7.114, 4.889, 9.117], [4.207, 6.008, 8.196], [6.853, 1.958, 6.725], [8.246, 2.633, 1.082], [6.418, 6.087, 3.842], [1.958, 6.995, 3.674], [8.494, 6.685, 7.809], [7.137, 4.486, 2.063], [6.163, 3.897, 8.909], [6.205, 1.368, 9.191], [0.189, 6.587, 7.319], [3.825, 2.276, 6.237], [5.466, 3.767, 7.598], [5.981, 8.383, 0.249], [4.545, 0.022, 5.022], [1.684, 3.346, 8.391], [5.861, 4.016, 5.157], [4.313, 7.468, 7.603], [6.764, 8.535, 3.496], [8.483, 9.491, 1.402], [6.48, 3.412, 6.45], [9.189, 5.387, 3.46], [9.142, 5.541, 0.721], [7.509, 5.611, 7.847], [9.39, 2.748, 2.065], [3.259, 1.592, 1.762], [0.132, 8.697, 5.262], [4.503, 8.6, 0.308], [6.593, 8.116, 8.493], [7.378, 7.18, 3.483], [6.858, 3.023, 1.579], [3.788, 8.282, 1.637], [5.954, 2.854, 0.324], [0.059, 4.184, 6.591], [1.041, 7.742, 7.573], [3.721, 7.51, 6.157], [7.211, 1.089, 5.568], [8.036, 4.384, 3.579], [4.353, 1.501, 4.985], [2.425, 1.625, 6.487], [4.668, 2.437, 7.522], [5.984, 5.374, 2.552], [0.797, 5.514, 6.492], [5.546, 0.246, 0.451], [7.059, 4.936, 4.618]], "H": [[3.4, 1.505, 4.401], [4.015, 2.433, 8.375], [5.722, 6.091, 1.778], [2.885, 6.823, 6.113], [6.54, 6.027, 7.577], [1.831, 5.376, 6.834], [9.007, 9.209, 4.617], [4.972, 5.956, 8.973], [0.473, 3.508, 5.84], [4.902, 2.871, 0.64], [3.765, 4.817, 5.196], [9.123, 4.003, 8.655], [2.11, 5.309, 8.807], [8.438, 3.333, 0.285], [1.792, 7.785, 6.81], [2.34, 4.028, 7.837], [8.031, 8.511, 1.301], [7.774, 2.047, 7.335], [0.633, 2.084, 1.765], [3.59, 3.274, 5.883], [9.525, 5.532, 9.282], [5.079, 4.792, 2.749], [2.054, 4.492, 4.519], [4.207, 4.944, 0.967], [7.347, 7.185, 6.083], [9.27, 6.58, 1.051], [5.447, 0.44, 7.413], [9.419, 7.645, 5.222], [6.413, 7.844, 1.087], [8.616, 8.273, 9.165]], "Si": [[9.37, 9.061, 7.076], [1.549, 1.926, 4.649], [7.833, 4.611, 6.341], [2.993, 3.053, 2.922], [0.582, 7.654, 2.718], [1.115, 5.634, 4.601], [5.068, 6.692, 5.038], [2.544, 9.569, 2.313], [4.865, 8.692, 3.275], [8.084, 1.136, 0.073], [0.03, 1.575, 7.96], [0.511, 4.511, 1.938], [1.866, 8.922, 4.467], [7.557, 0.54, 2.922], [6.308, 9.109, 5.262], [9.005, 2.768, 3.879], [0.753, 9.066, 1.045], [3.357, 6.707, 2.496], [5.199, 2.784, 3.933], [2.028, 7.657, 9.124], [4.999, 1.007, 1.98]]}}, "structure_relaxed_by_dft": {"cubic_cell_side_angstrom": 9.569, "positions_angstrom": {"C": [[5.774, 7.772, 7.462], [3.663, 8.415, 8.657], [6.308, 7.557, 6.128], [2.879, 0.244, 6.776], [6.345, 2.064, 2.63], [2.61, 1.174, 8.832], [8.052, 8.095, 8.216], [7.764, 5.159, 0.806], [7.981, 1.423, 4.516], [2.838, 5.927, 9.237], [2.276, 4.171, 1.47], [3.131, 0.074, 8.12], [1.906, 1.97, 7.869], [3.333, 8.915, 5.723], [5.777, 1.442, 7.703], [4.676, 4.964, 7.181], [3.199, 5.345, 1.069], [4.734, 4.983, 5.713], [0.201, 3.523, 7.955], [2.727, 1.94, 0.478], [2.18, 3.194, 0.3], [8.666, 6.811, 3.252], [7.128, 4.913, 9.123], [4.188, 6.005, 8.199], [6.855, 1.964, 6.73], [8.259, 2.633, 1.08], [6.434, 6.068, 3.852], [1.95, 6.998, 3.696], [8.48, 6.71, 7.764], [7.16, 4.486, 2.076], [6.182, 3.916, 8.915], [6.193, 1.38, 9.189], [0.172, 6.605, 7.278], [3.818, 2.28, 6.222], [5.495, 3.782, 7.594], [5.982, 8.365, 0.251], [4.508, 0.013, 4.977], [1.695, 3.343, 8.413], [5.868, 4.027, 5.159], [4.298, 7.457, 7.604], [6.754, 8.523, 3.506], [8.498, 9.46, 1.407], [6.496, 3.412, 6.453], [9.203, 5.383, 3.473], [9.155, 5.569, 0.742], [7.502, 5.625, 7.843], [9.413, 2.729, 2.061], [3.269, 1.58, 1.796], [0.109, 8.697, 5.217], [4.498, 8.592, 0.336], [6.577, 8.131, 8.478], [7.377, 7.167, 3.487], [6.876, 3.03, 1.575], [3.782, 8.262, 1.701], [5.965, 2.858, 0.329], [0.079, 4.187, 6.604], [1.023, 7.778, 7.533], [3.697, 7.509, 6.171], [7.215, 1.085, 5.578], [8.039, 4.381, 3.567], [4.335, 1.509, 4.968], [2.415, 1.628, 6.497], [4.663, 2.461, 7.507], [5.993, 5.364, 2.565], [0.816, 5.514, 6.508], [5.553, 0.235, 0.45], [7.065, 4.926, 4.614]], "H": [[3.394, 1.539, 4.369], [4.003, 2.475, 8.359], [5.727, 6.073, 1.778], [2.854, 6.832, 6.12], [6.532, 6.018, 7.543], [1.848, 5.391, 6.869], [8.974, 9.174, 4.549], [4.96, 5.94, 8.977], [0.473, 3.513, 5.836], [4.91, 2.881, 0.658], [3.757, 4.855, 5.199], [9.133, 4.022, 8.666], [2.08, 5.288, 8.815], [8.438, 3.339, 0.288], [1.77, 7.812, 6.765], [2.361, 4.023, 7.863], [8.022, 8.485, 1.317], [7.778, 2.038, 7.357], [0.649, 2.041, 1.793], [3.57, 3.274, 5.862], [9.537, 5.628, 9.303], [5.086, 4.771, 2.769], [2.04, 4.47, 4.542], [4.203, 4.925, 0.95], [7.325, 7.176, 6.049], [9.369, 6.61, 1.151], [5.453, 0.445, 7.42], [9.438, 7.631, 5.187], [6.424, 7.804, 1.072], [8.588, 8.28, 9.148]], "Si": [[9.337, 9.081, 7.014], [1.535, 1.914, 4.629], [7.848, 4.621, 6.339], [2.994, 3.053, 2.952], [0.575, 7.618, 2.668], [1.119, 5.634, 4.619], [5.034, 6.707, 4.983], [2.477, 9.547, 2.285], [4.884, 8.734, 3.239], [8.079, 1.132, 0.091], [0.024, 1.586, 7.959], [0.498, 4.502, 1.943], [1.858, 8.88, 4.45], [7.557, 0.521, 2.929], [6.302, 9.111, 5.257], [8.997, 2.76, 3.868], [0.753, 9.041, 0.971], [3.415, 6.626, 2.587], [5.226, 2.786, 3.943], [2.008, 7.632, 9.1], [5.017, 0.997, 1.981]]}}, "run_times": ["melt and quenches on learned NEPs in LAMMPS, and an anneal on PET-MAD-S 1.6, 6 runs (118 to 121 atoms): 6,045 to 7,717 s each on 4 vCPUs (AMD EPYC).", "r²SCAN+rVV10 relaxation in VASP, 6 runs (118 to 121 atoms): 405 to 2,066 s each on 16 vCPUs (AMD EPYC, Intel Xeon).", "r²SCAN response to a field in VASP, 3 runs (119 to 121 atoms): 553 to 1,237 s each on 16 vCPUs (AMD EPYC, Intel Xeon).", "r²SCAN+rVV10 force constants in VASP, 3 runs (119 to 121 atoms): 579 to 764 s each on 16 vCPUs (AMD EPYC).", "r²SCAN+rVV10 elastic constants in VASP, 6 runs (118 to 121 atoms): 605 to 1,019 s each on 16 vCPUs (AMD EPYC, Intel Xeon).", "HSE06 levels in VASP, 4 runs (119 to 121 atoms): 59 to 83 s each on 16 vCPUs (AMD EPYC).", "r²SCAN optical spectrum in VASP, 4 runs (119 to 121 atoms): 177 to 367 s each on 16 vCPUs (AMD EPYC, Intel Xeon).", "r²SCAN response to a field in VASP, with no result: 57 s on 16 vCPUs (AMD EPYC)."]}